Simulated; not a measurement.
{"formula": "LaNiPdGa2", "space_group": "P4/nmm", "property": "optical response and colour of a metal", "method": {"name": "r²SCAN", "program": "dft", "known_error": "In our tests on 21 metals, its reflectance near 633 nm missed the measured one by 4 percentage points in the median, but by 19 to 28 in copper, TiN and AuAl₂, and in an earlier test by 38 in VN."}, "notes": ["The spectrum is that of independent particles, without local fields or spin–orbit coupling. The free electrons' damping isn't calculated, but taken as 0.1 eV. The transitions between bands are smeared by 0.1 eV, and their lifetimes, which would smooth peaks and dips, are left out.", "A reflectance is a flat surface's at normal incidence, and the colour is that of its mirror reflection in daylight. They and ε are means over polarisations. The film is free-standing and has that mean ε, and the sunlight is AM1.5G. The sphere is far smaller than the wavelength, and a value for a range is a mean over photon energy.", "r²SCAN misplaces the f levels of La, so the transitions from or to them are unreliable.", "The lowest plasmon is taken as the first energy at which ε₁ rises through zero with an ε₂ under 2, or under 5 if that zero is sharp. The strongest peak of energy loss can lie far higher. Over 8 eV ε₁ often grazes zero, so the plasmon can be many eV wide, and another zero could have counted. Its energy hasn't been tested against measurement."], "structure": {"origin_choice": 2, "cell": {"a": 4.267, "c": 10.058}, "sites": [["La", "2c", 0.25, 0.25, 0.2604], ["Ni", "2c", 0.25, 0.25, 0.6235], ["Pd", "2a", 0.75, 0.25, 0], ["Ga", "2b", 0.75, 0.25, 0.5], ["Ga", "2c", 0.25, 0.25, 0.8616]], "relaxed_in": "r²SCAN", "starting_structure": "a guess, made by putting other elements into another crystal's structure, and relaxing or resizing it with learned potentials"}, "values": {"unscreened_plasma_energy_of_free_electrons_eV": 4.04, "least_unscreened_plasma_energy_over_polarisations_eV": 2.82, "polarisation_of_plasmon_and_onset": "across c", "lowest_plasmon_eV": 12.85, "interband_onset_eV": null, "reflectance_percent": {"450 nm": 49, "550 nm": 56, "633 nm": 60, "650 nm": 60}, "permittivity_at_633_nm": {"ε1": -6.3, "ε2": 16}, "interband_ε2": {"0.5 eV": 98, "0.75 eV": 60, "1 eV": 35, "1.25 eV": 23, "1.5 eV": 15, "2 eV": 15, "3 eV": 9.8, "5 eV": 7.0}, "plasmonic_quality_−ε1/ε2_at_633_nm": 0.38, "colour_CIELAB": {"L*": 79, "a*": 1, "b*": 8, "C*": 8}, "sunlight_absorbed_by_an_opaque_piece_percent": 37, "daylight_through_a_10_nm_film_percent": 32, "width_of_hyperbolic_range_eV": 0.0, "absorption_of_a_small_sphere_in_water_um2_per_um3": {"400 to 700 nm": 22, "700 to 1350 nm": 5.9}, "mean_interband_ε2_from_800_to_2500_nm": 41}, "ground_state": {"method": "r²SCAN", "program": "dft", "energy_above_hull_meV_per_atom": 4, "magnetic_order": "none"}, "notes_on_the_results": {"notes": ["The free electrons' plasma energy is 4.04 eV (4.5 across c and 2.8 along c). The plasmon is given for light polarised across c, where the crystal conducts best. That polarisation's ε₁ first rises through zero at 3.67 eV, but with an ε₂ of 6.7 that is too damped to count as a plasmon. The lowest zero that is sharp, or has little loss, is the plasmon at 12.85 eV.", "Up to 8 eV, the mean ε₂ of the transitions between bands has a local peak of 9.0 at 4.3 eV. For light polarised across c, the ε₂ of the transitions between bands is already over 1 at 0.3 eV, the lowest energy that is looked at, so no onset is given. A clear window, in which it stays under 1 just above the plasmon, is looked for only where the plasmon lies under 5 eV.", "Between 0.5 and 5 eV, a small sphere of it in water absorbs with its most prominent peak at 3.56 eV, where its cross-section for each volume is 48 μm² per μm³ and ε is −0.97 + 6.7i for the polarisation that absorbs most. By 5 eV that cross-section has risen further, to 71. The sphere's plasmon needs ε₁ near −3.5 and a small ε₂.", "From 6.42 eV to 6.90 eV, ε₁ is negative for one polarisation and positive for another, and that is the widest of several such stretches. But to count as hyperbolic it has to be larger in size than ε₂ in both, and no such range is 0.05 eV wide. Within that stretch it comes nearest at 6.64 eV, where ε is 0.29 + 5.5i across c and −1.5 + 5.3i along c."]}, "run_times": {"this_property": ["r²SCAN single point with independent-particle optics (10 atoms, 294 k-points, 147-point k-mesh for the optics, 176 bands, k·p interpolation between the k-points): 2.1 min on 4 vCPUs (AMD EPYC)."]}}